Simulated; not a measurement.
{"formula": "Ta6S", "space_group": "C2/c", "property": "core-level shift in X-ray photoemission", "of": {"line": "Ta 4f", "reference": "tantalum, in space group 229"}, "method": {"name": "r²SCAN without spin–orbit coupling, with a core electron lifted to the Fermi level on one atom in a supercell of 84 atoms, and the valence electrons relaxed (ΔSCF). Our own script subtracts the reference crystal's result", "program": "VASP 6.6.1", "known_error": "In our tests on 43 lines of metals it missed the measured shifts by 0.3 eV on average, and Pd's and Pt's in intermetallics were about 0.6 too high."}, "notes": ["The sites of Ta are numbered as the structure lists them, and a value without a site is the mean over its atoms.", "A positive shift is a higher binding energy than the reference's. The initial-state part is from the level's depth in the ground state, and the screening part is positive where the hole is screened less well than in the reference. Satellites, vibrations and surfaces are left out.", "The level's depth is from the crystal's own cell, and the screening part from two runs of the supercell with the same settings, with the hole and without. There the hole's atom is a species of its own, and the others may have softer PAW files.", "The reference was calculated at its measured structure."], "values": {"binding_energy_from_the_fermi_level_eV": 22.31, "binding_energy_shift_eV": 0.71, "initial_state_part_eV": 0.64, "screening_part_eV": 0.07, "binding_energy_from_the_fermi_level_by_site_eV": {"Ta1": 22.58, "Ta2": 22.49, "Ta3": 22.36, "Ta4": 22.63, "Ta5": 22.09, "Ta6": 21.7}, "binding_energy_shift_by_site_eV": {"Ta1": 0.98, "Ta2": 0.89, "Ta3": 0.76, "Ta4": 1.03, "Ta5": 0.49, "Ta6": 0.1}, "initial_state_part_by_site_eV": {"Ta1": 0.93, "Ta2": 0.84, "Ta3": 0.7, "Ta4": 1.07, "Ta5": 0.39, "Ta6": -0.09}, "screening_part_by_site_eV": {"Ta1": 0.05, "Ta2": 0.05, "Ta3": 0.06, "Ta4": -0.04, "Ta5": 0.1, "Ta6": 0.19}, "counted_from": "the Fermi level", "reference_counted_from": "the Fermi level"}, "structure": {"cell": {"a": 14.2, "b": 5.275, "c": 14.835, "beta": 118.08}, "sites": [["Ta", "8f", 0.0363, 0.1476, 0.1742], ["Ta", "8f", 0.0631, 0.3369, 0.5943], ["Ta", "8f", 0.106, 0.319, 0.8174], ["Ta", "8f", 0.1609, 0.1595, 0.0459], ["Ta", "8f", 0.2111, 0.1478, 0.3969], ["Ta", "8f", 0.2477, 0.4076, 0.2518], ["S", "8f", 0.1089, 0.4138, 0.4565]], "relaxed_in": "r²SCAN", "starting_structure": "a measured one from the Crystallography Open Database"}, "ground_state": {"method": "r²SCAN", "program": "our DFT code", "energy_above_hull_meV_per_atom": 0, "magnetic_order": "none"}, "run_times": {"this_property": ["VASP, r²SCAN ground state with its core levels, 2 runs: 19 s (1 atom, 23×23×23 k-mesh) and 33 min (28 atoms, 240 k-points) on 16 vCPUs.", "VASP, r²SCAN ΔSCF core-level binding energy from a ground state and a core-hole run, 7 runs: from 5.0 min (27 atoms, 4×4×4 k-mesh) to 1.9 h (84 atoms, 3×3×3 k-mesh) on 16 vCPUs, summing to 7.3 h.", "Together these used 126 vCPU-hours.", "Its runs, timed or not, include those on its reference."]}}